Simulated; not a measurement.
{"formula": "BiSe2", "space_group": "C2/m", "property": "electric field gradients and quadrupole couplings", "method": {"name": "r²SCAN+rVV10", "program": "dft", "known_error": "In our tests on 74 crystals, 83 quadrupole couplings of various elements lay typically 10% from the measured ones, and within 25% four times in five, though small ones can be far off."}, "notes": ["The gradients are for atoms at rest. Vzz is the tensor's principal value of largest size. A coupling is the size of eQVzz/h, for the isotope's tabulated quadrupole moment Q (Stone, IAEA, INDC(NDS)-0833, 2021, and for Bi arXiv:2503.19488). A site's number counts its element's sites in the structure's order. The gradients are calculated with harder PAW data than usual, which can change the gradients at elements other than Bi by about a tenth.", "Spin–orbit coupling is left out, which can move the gradients at and beside Bi. In our tests it moved some heavy elements' by next to nothing, and Bi's in Bi₂Se₃ by over half.", "The remaining notes are on the crystal's structure and ground state.", "A crystal with this formula and space group has been made, but this one began from another, predicted structure, and needn't have the same arrangement of atoms.", "The ground state's two gaps alone don't show whether spin–orbit coupling has inverted the bands.", "Without spin–orbit coupling, the gap in r²SCAN+rVV10 of a compound of Pb, Bi or Po can be far wider than the real one, as it is in PbTe and Bi₂Te₃.", "With spin–orbit coupling a gap in r²SCAN+rVV10 is usually too narrow, unless the bands are inverted, so it needn't be nearer the real one than the gap without."], "caution": "The crystal's structure or ground state is in some doubt; see the notes after the results.", "values": {"sites": {"Bi": {"Vzz_1e21_V_per_m2": 7.24, "asymmetry": 0.33, "Vzz_axis": "at 72° to its shortest bond (to Se)", "isotope": "209Bi", "quadrupole_coupling_size_MHz": 73.8, "highest_NQR_line_MHz": 12.2}, "Se1": {"Vzz_1e21_V_per_m2": -8.35, "asymmetry": 0.23}, "Se2": {"Vzz_1e21_V_per_m2": 45.6, "asymmetry": 0.27}}}, "structure": {"cell": {"a": 9.819, "b": 4.335, "c": 8.095, "beta": 94.78}, "sites": [["Bi", "4i", 0.1917, 0, 0.2197], ["Se", "4i", 0.1305, 0, 0.8544], ["Se", "4i", 0.3869, 0, 0.5338]], "relaxed_in": "r²SCAN+rVV10", "starting_structure": "a calculated one from the Alexandria database"}, "ground_state": {"method": "r²SCAN+rVV10", "program": "dft", "energy_above_hull_meV_per_atom": 76, "magnetic_order": "none"}, "notes_on_the_results": {"notes": ["By Löwdin's projections, Bi's p orbital along the axis of Vzz holds 0.75 electrons, and the two across it 0.77 each on average. These counts move charge from anions to cations, so they compare only between sites with like neighbours, and to about 0.03 electron. In our tests an imbalance of under 0.2 electron followed the gradient poorly.", "The remaining notes are on the crystal's structure and ground state.", "Another structure of this formula, one from the Materials Project in space group C2/m too but with its atoms arranged differently, lies 61 meV per atom below the crystal."]}, "run_times": {"this_property": ["r²SCAN+rVV10 single point with electric field gradients (6 atoms, 240 k-points, 800 eV cutoff): 49 s on 4 vCPUs (AMD EPYC).", "r²SCAN+rVV10 single point (6 atoms, 240 k-points): 28 s on 4 vCPUs (AMD EPYC).", "Together these used 5.1 vCPU-minutes."]}}